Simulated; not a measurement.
{"formula": "La5CO4", "space_group": "Immm", "property": "plasma frequency and Fermi velocity", "method": {"name": "r²SCAN", "program": "The DFT code and BoltzTraP2 26.3.1", "known_error": "In our tests on 28 metals, its plasma frequencies missed the measured ones by 13% in the median and were mostly too high, most of all in the magnets Fe and FeSn, at 1.7 and 2.6 times the measured."}, "notes": ["BoltzTraP2 interpolated the bands from 1296 irreducible k-points. The sums over the Fermi surface are at 300 K, without spin–orbit coupling. The plasma frequency is Drude's, unscreened. All electrons are taken to have one mean free path λ, which isn't calculated. Correlations that make electrons heavier are left out."], "caution": "The crystal's structure or ground state is in some doubt; see the notes after the results.", "structure": {"cell": {"a": 3.715, "b": 5.223, "c": 18.409}, "sites": [["La", "2a", 0, 0, 0], ["La", "4i", 0, 0, 0.1996], ["La", "4i", 0, 0, 0.3999], ["C", "2d", 0.5, 0, 0.5], ["O", "4j", 0.5, 0, 0.1021], ["O", "4j", 0.5, 0, 0.2933]], "relaxed_in": "r²SCAN", "starting_structure": "a calculated one from the Alexandria database"}, "values": {"plasma_frequency_eV": 4.71, "rms_fermi_velocity_1e5_m_per_s": 6.61, "resistivity_times_mean_free_path_1e-16_ohm_m2": 15.2, "lowest_plasma_frequency_eV": 4.23, "highest_plasma_frequency_eV": 5.2, "resistivity_times_mean_free_path_along_best_axis_1e-16_ohm_m2": 12.6, "resistivity_times_mean_free_path_along_worst_axis_1e-16_ohm_m2": 19.4}, "ground_state": {"method": "r²SCAN", "program": "dft", "energy_above_hull_meV_per_atom": 25, "magnetic_order": "none"}, "notes_on_the_results": {"notes": ["The plasma frequency is 5.20 eV along b, 4.63 along a and 4.23 along c, with a root mean square of 4.71. On their own k-mesh, these sums have 0.35 states per eV and atom at the Fermi level.", "The resistivity times λ is 12.6 × 10⁻¹⁶ Ω m² along b, 14.9 along a and 19.4 along c, with a harmonic mean of 15.2.", "The remaining notes are on the crystal's structure and ground state.", "Another structure of this formula, one built by analogy with a form of Ce₅CO₄, in space group I4/m, lies 22 meV per atom below the crystal."]}, "run_times": {"this_property": ["r²SCAN single point with band energies, 7 runs (10 atoms, 288 k-points): from 10 s (bands at 76 k-points) to 42 s (bands at 1,296 k-points) on 16 vCPUs (AMD EPYC), summing to 2.5 min.", "BoltzTraP2, band interpolation and Boltzmann transport, 4 runs (10 atoms, 5 bands): from 7 s (76 irreducible k-points) to 17 s (1,296 irreducible k-points) on 4 vCPUs (AMD EPYC), summing to 39 s.", "Together these used 43 vCPU-minutes."]}}